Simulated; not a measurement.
{"formula": "Ba4AgAuO6", "space_group": "Cmcm", "property": "point defect", "of": {"defect": "N on O's site", "site": ["O", "8e", 0.1538, 0, 0]}, "method": {"name": "r²SCAN supercell at one k-point, searched from several starting structures in PBEsol, relaxed in VASP, given its energies by single points in our DFT code, corrected for its size, and set against HSE06's band edges", "program": "VASP 6.6.1 for the supercells' structures, with our DFT code for their energies, our DFT code for the band edges and the permittivity, and pydefect 0.10.1 for the correction", "known_error": "Twenty-four acceptors' levels were 0.26 eV from measured ones on average, and mostly too deep; formation energies were 0.5 eV off for Schottky and Frenkel pairs, nearly all in halides, and a like calculation of neutral oxygen vacancies was 0.8 eV off. All those tests but the oxygen vacancies' had VASP's energies for the supercells, and not our DFT code's. The cells weren't relaxed again in our DFT code, which would usually change the energies only slightly. A capture's relaxation and emission peak are more sensitive to that."}, "notes": ["N₂ and O₂ are taken as no richer than at 1000 K and 1 bar, and all else is at 0 K.", "Each charge's spin was chosen at a k-point that splits degenerate levels, and in PBEsol unless another came close there, so a higher one may be the true one. Only the nearest neighbours are listed, so longer bonds may be left out. HSE06 often makes so wide a gap too narrow, by a few tenths of an eV or, in the widest, by over 2 eV, so levels may lie further from one edge or both than is given, and one just inside the true gap may be missed. The edges' error also passes into the formation energies of charged states, and of those with a shallow or localised carrier.", "The remaining notes are on the crystal's structure and ground state.", "r²SCAN puts Cu's and Ag's filled d levels too high, so such a compound's gap is typically 0.8 to 1.5 eV too narrow, and can close."], "values": {"host_band_gap_eV": 3.06, "stable_charges": null, "transition_levels": [{"charges": "+2/+1", "above_valence_band_eV": null, "below_conduction_band_eV": null}, {"charges": "+1/0", "above_valence_band_eV": null, "below_conduction_band_eV": null}, {"charges": "0/-1", "above_valence_band_eV": null, "below_conduction_band_eV": null}], "formation_energy_with_fermi_level_at_valence_band_top_eV": {"+2": null, "+1": null, "0": 4.24, "-1": 5.69}, "formation_energy_with_fermi_level_in_mid_gap_eV": 4.16, "growth_for_these_energies": {"favours_the_defect": "most", "chemical_potentials_from_elements_at_0_K_eV": {"N": -1.03, "O": -1.28}, "in_equilibrium_with": ["elemental Ag", "N₂ gas at 1000 K and 1 bar", "solid Ba₉Au₂O₁₂ from the Materials Project", "solid Ag₈Au from Alexandria"]}, "unpaired_electrons": {"+2": null, "+1": null, "0": 1, "-1": 0}, "capture_of_a_carrier": {"charge_before": 0, "captures": "electron", "zero_phonon_line_eV": 1.61, "relaxation_energy_eV": null, "mean_phonon_energy_meV": null, "huang_rhys_factor": null, "classical_barrier_to_nonradiative_capture_eV": null, "emission_peak_if_radiative_eV": null, "emission_width_at_300_K_eV": null}}, "structure": {"cell": {"a": 13.258, "b": 5.807, "c": 11.431}, "sites": [["Ag", "4c", 0, 0.4052, 0.25], ["Ba", "8e", 0.3536, 0, 0], ["Ba", "8g", 0.1457, 0.9338, 0.25], ["Au", "4a", 0, 0, 0], ["O", "8e", 0.1538, 0, 0], ["O", "8f", 0, 0.27, 0.6089], ["O", "8g", 0.1598, 0.4022, 0.25]], "relaxed_in": "r²SCAN", "starting_structure": "a measured one from the Crystallography Open Database"}, "ground_state": {"method": "r²SCAN", "program": "our DFT code", "energy_above_hull_meV_per_atom": 0, "magnetic_order": "none"}, "notes_on_the_results": {"notes": ["Charges from +3 to −1 were calculated, in a supercell of 72 atoms whose images lie 10.9 Å apart. There, at one mean-value k-point, away from Γ, VASP relaxed 21 defect structures with PBEsol, and then, with r²SCAN, the best at each charge that the defect held. A relaxation stops, often at its first step in the second functional, once it is predicted to gain under 4 meV more in the first or 8 meV in the second, and that gain is counted. One that runs out of steps may have up to 50 meV left. The size correction (after Kumagai and Oba) uses a static permittivity of 12 to 20 by axis. Of three sites it is on the one that is lowest at a charge of −1, by 0.19 and 0.49 eV in PBEsol. Its other charges were started only there, and on another site its levels may differ.", "Aligned by the mean electrostatic potential, HSE06's valence-band top lies 0.54 eV below r²SCAN's, and its conduction-band bottom 0.34 eV above r²SCAN's, whose gap is 2.18 eV with the supercell's settings. These values leave out spin–orbit coupling, which hardly changes the ground state's gap. Unless it is said below, a deep level stays put while those edges move, so its depth changes by that edge's shift.", "The formation energies and levels are from single points in our DFT code with r²SCAN, at the same k-point, on the structures that VASP relaxed: the perfect cell's and the defect's at charges of +3, +2, +1, 0 and −1. The elements' energies are our DFT code's too, as the chemical potentials are. The structures, the spins, the orbitals that decide which states count and the relaxation that follows a capture are VASP's. So are r²SCAN's own gap and band edges above, and the energy by which the perfect crystal traps a carrier, which therefore compares only roughly with the energies here.", "At a charge of −1, it has 1 Au at 2.04 Å and 5 Ba at 2.58 to 2.87 Å, where O had 1 Au at 2.04 Å and 5 Ba at 2.65 to 2.91 Å. At a charge of 0, with one unpaired electron and 81% of the atoms' spin on one N, it has 1 Au at 1.98 Å and 5 Ba at 2.76 to 2.95 Å, where O had 1 Au at 2.04 Å and 5 Ba at 2.65 to 2.91 Å. At a charge of +1, with two unpaired electrons and 65% of the atoms' spin on one N and two O, it has 1 O at 1.33 Å, 1 Au at 1.99 Å and 2 Ba at 2.86 Å, where O had 1 Au at 2.04 Å and 5 Ba at 2.65 to 2.91 Å (of which 3 Ba are now 2.96 to 3.26 Å away), and one O atom has moved 2.8 Å towards the defect's site. At a charge of +2, with one unpaired electron and 73% of the atoms' spin on one N and one O, it has 1 O at 1.32 Å, 1 Au at 1.99 Å and 2 Ba at 2.83 Å, where O had 1 Au at 2.04 Å and 5 Ba at 2.65 to 2.91 Å (of which 3 Ba are now 2.96 to 3.36 Å away), and lies 0.3 Å off the site, and one O atom has moved 2.7 Å towards the defect's site.", "At a charge of 0 the defect can capture an electron from the conduction-band bottom, which frees 1.61 eV. The energy that the atoms then give to phonons is too sensitive to the small forces that were left on the initial structure, so it isn't given, and nor is what follows from it. Any error in HSE06's gap passes into these energies. The electron is taken from its band's edge, though by this method it first traps itself in this crystal, by 0.78 eV, which would lower the zero-phonon line by as much.", "With two or more holes, this defect may have a lower structure than the search found, since the atoms around it can then bond or move in more ways than were tried. So the values that this is likeliest to change aren't given, and the others are for the structures that were found."]}, "run_times": {"this_property": ["Our DFT code, r²SCAN single point (24 atoms, 24 k-points): 23 s on 4 vCPUs (AMD EPYC).", "Our DFT code, HSE06 single point with band energies (24 atoms, 24 k-points, bands at 5 k-points): 4.9 min on 16 vCPUs (AMD EPYC).", "Our DFT code, r²SCAN single point with band energies (24 atoms, 75 k-points, bands at 4 k-points): 11 s on 16 vCPUs (AMD EPYC).", "Our DFT code, r²SCAN DFPT Γ-point phonons, permittivity and Born charges with their ground state (24 atoms, 40 k-points, further k-points of its own for the field's response): 8.4 min on 16 vCPUs (Intel Xeon).", "pydefect, finite-size charge corrections, 24 runs: 2 to 4 s each on 4 vCPUs (AMD EPYC), summing to 70 s.", "Our DFT code, r²SCAN single point, 6 runs (72 atoms, 1 k-point): from 29 s to 9.1 min (spin-polarised) on 4 vCPUs (Intel Xeon), summing to 19 min.", "Its runs, timed or not, include those on the perfect crystal, and any on an element, but not those behind its hull of competing phases."]}}